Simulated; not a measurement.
{"formula": "Pd2AgSn8", "space_group": "C2/m", "property": "optical response and colour of a metal", "method": {"name": "r²SCAN", "program": "dft", "known_error": "In our tests on 21 metals, its reflectance near 633 nm missed the measured one by 4 percentage points in the median, but by 19 to 28 in copper, TiN and AuAl₂, and in an earlier test by 38 in VN."}, "notes": ["The spectrum is that of independent particles, without local fields or spin–orbit coupling. The free electrons' damping isn't calculated, but taken as 0.1 eV. The transitions between bands are smeared by 0.1 eV, and their lifetimes, which would smooth peaks and dips, are left out.", "A reflectance is a flat surface's at normal incidence, and the colour is that of its mirror reflection in daylight. They and ε are means over polarisations. The film is free-standing and has that mean ε, and the sunlight is AM1.5G. The sphere is far smaller than the wavelength, and a value for a range is a mean over photon energy.", "The lowest plasmon is taken as the first energy at which ε₁ rises through zero with an ε₂ under 2, or under 5 if that zero is sharp. The strongest peak of energy loss can lie far higher. Over 8 eV ε₁ often grazes zero, so the plasmon can be many eV wide, and another zero could have counted. Its energy hasn't been tested against measurement.", "The remaining notes are on the crystal's structure and ground state.", "r²SCAN puts grey tin, the reference for Sn, about 0.1 eV per atom too far below white tin, the metal (against the real difference in Mehl et al., arXiv:2010.07168). So a metal's formation energy can be about 0.1 eV too high for each Sn atom, as our fit to measured intermetallics also finds, with a wide scatter. That changes its energy above the hull only where elemental Sn is a competing phase."], "values": {"unscreened_plasma_energy_of_free_electrons_eV": 4.76, "least_unscreened_plasma_energy_over_polarisations_eV": 4.36, "polarisation_of_plasmon_and_onset": "in the direction in which the crystal conducts best", "lowest_plasmon_eV": 12.61, "interband_onset_eV": null, "reflectance_percent": {"450 nm": 69, "550 nm": 70, "633 nm": 72, "650 nm": 72}, "permittivity_at_633_nm": {"ε1": -18, "ε2": 26}, "interband_ε2": {"0.5 eV": 119, "0.75 eV": 80, "1 eV": 66, "1.25 eV": 51, "1.5 eV": 42, "2 eV": 24, "3 eV": 13, "5 eV": 5.0}, "plasmonic_quality_−ε1/ε2_at_633_nm": 0.72, "colour_CIELAB": {"L*": 87, "a*": 1, "b*": 1, "C*": 1}, "sunlight_absorbed_by_an_opaque_piece_percent": 27, "daylight_through_a_10_nm_film_percent": 17, "width_of_hyperbolic_range_eV": 0.0, "absorption_of_a_small_sphere_in_water_um2_per_um3": {"400 to 700 nm": 11, "700 to 1350 nm": 2.8}, "mean_interband_ε2_from_800_to_2500_nm": 68}, "structure": {"cell": {"a": 8.636, "b": 10.988, "c": 5.828, "beta": 104.03}, "sites": [["Pd", "4g", 0, 0.3127, 0], ["Ag", "2c", 0, 0, 0.5], ["Sn", "4h", 0, 0.2623, 0.5], ["Sn", "4i", 0.3271, 0, 0.7406], ["Sn", "8j", 0.2178, 0.1363, 0.1616]], "relaxed_in": "r²SCAN", "starting_structure": "a calculated one from the Alexandria database"}, "ground_state": {"method": "r²SCAN", "program": "dft", "energy_above_hull_meV_per_atom": 136, "magnetic_order": "none"}, "notes_on_the_results": {"notes": ["The free electrons' plasma energy is 4.76 eV (5.3 along c, 4.6 along b and 4.4 perpendicular to the bc plane). The plasmon is given for light polarised in the direction in which the crystal conducts best. With the transitions between bands, the lowest plasmon lies at 12.61 eV, where that polarisation's ε₁ rises through zero and ε₂, with the free electrons' part, is 0.64.", "For light polarised in the direction in which the crystal conducts best, the ε₂ of the transitions between bands is already over 1 at 0.3 eV, the lowest energy that is looked at, so no onset is given. A clear window, in which it stays under 1 just above the plasmon, is looked for only where the plasmon lies under 5 eV.", "At 633 nm, by axis, ε is −24 + 27i at 3° from c, −23 + 28i along b and −8.3 + 21i nearly perpendicular to the bc plane. Depending on the polarisation, the reflectance runs from 63 to 76%, a contrast of 13 points.", "The absorption of a small sphere of it in water has no strong, clear peak between 0.5 and 5 eV, but rises to 98 μm² per μm³ by 5 eV. The sphere's plasmon needs ε₁ near −3.5 and a small ε₂."]}, "run_times": {"this_property": ["r²SCAN single point with independent-particle optics (11 atoms, 250 k-points, 171 bands, k·p interpolation between the k-points): 44 s on 16 vCPUs (AMD EPYC)."]}}